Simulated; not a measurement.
{"formula": "K2Be(SeO4)2·2H2O", "space_group": "P2_1/c", "property": "elastic stiffness", "method": {"name": "r²SCAN, from the stresses under strains of about 1% with the atoms relaxed, at 0 K", "program": "dft", "known_error": "In our tests of r²SCAN on semiconductors and insulators without moments, the bulk modulus was typically 6% from the measured one (167 crystals), and the shear modulus 4%, mostly too high (57)."}, "notes": ["The constants are the independent ones, in Voigt's notation, with x along a and y in the plane of a and b.", "The first three moduli are a polycrystal's, as Hill's means of Reuss's and Voigt's bounds, and they give the sound speeds and the Debye temperature. The hydrostatic bulk modulus is a single crystal's, in the limit of zero pressure. The minimum conductivity is Cahill's estimate of what vibrations alone would carry in the same solid fully disordered, at high temperature, and isn't the crystal's.", "An elastically stable crystal can still have unstable vibrations.", "The remaining notes are on the crystal's structure and ground state.", "The gap in r²SCAN is typically 20 to 30% too narrow, by our tests."], "structure": {"cell": {"a": 11.452, "b": 11.88, "c": 7.464, "beta": 96.27}, "sites": [["K", "4e", 0.0929, 0.2429, 0.4782], ["K", "4e", 0.3876, 0.099, 0.8313], ["Be", "4e", 0.2338, 0.5864, 0.9122], ["H", "4e", 0.0998, 0.5118, 0.6999], ["H", "4e", 0.1943, 0.5824, 0.6008], ["H", "4e", 0.2915, 0.7291, 0.3917], ["H", "4e", 0.4027, 0.6889, 0.955], ["Se", "4e", 0.1233, 0.5518, 0.2479], ["Se", "4e", 0.3698, 0.1119, 0.3397], ["O", "4e", 0.0028, 0.0962, 0.193], ["O", "4e", 0.1291, 0.0848, 0.7415], ["O", "4e", 0.1326, 0.6099, 0.0465], ["O", "4e", 0.1581, 0.5736, 0.7145], ["O", "4e", 0.234, 0.5976, 0.3901], ["O", "4e", 0.2634, 0.1913, 0.2458], ["O", "4e", 0.3117, 0.0208, 0.4793], ["O", "4e", 0.3204, 0.6928, 0.8969], ["O", "4e", 0.4347, 0.0423, 0.1914], ["O", "4e", 0.4584, 0.1904, 0.4754]], "relaxed_in": "r²SCAN", "starting_structure": "a calculated one from the Materials Project"}, "values": {"bulk_modulus_GPa": 26.3, "shear_modulus_GPa": 13.2, "young_modulus_GPa": 34.0, "poisson_ratio": 0.28, "elastically_stable": true, "elastic_constants_GPa": {"C11": 43.4, "C12": 21.5, "C13": 8.5, "C22": 52.6, "C23": 12.0, "C33": 58.6, "C44": 9.1, "C55": 10.6, "C66": 13.7, "C15": 1.9, "C25": 0.1, "C35": -6.3, "C46": 1.2}, "density_g_per_cm3": 2.69, "hydrostatic_bulk_modulus_GPa": 26.0, "bulk_modulus_bounds_GPa": [26.0, 26.5], "shear_modulus_bounds_GPa": [12.2, 14.2], "universal_anisotropy_index": 0.81, "bulk_over_shear_modulus": 1.99, "young_moduli_along_x_y_z_GPa": [33.9, 40.9, 51.4], "linear_compressibilities_along_x_y_z_per_TPa": [15.4, 9.64, 13.4], "longitudinal_sound_speed_km_per_s": 4.04, "transverse_sound_speed_km_per_s": 2.22, "mean_sound_speed_km_per_s": 2.47, "debye_temperature_K": 311, "minimum_lattice_thermal_conductivity_W_per_m_K": 0.84}, "ground_state": {"method": "r²SCAN", "program": "dft", "energy_above_hull_meV_per_atom": 0, "magnetic_order": "none"}, "run_times": {"this_property": ["r²SCAN relaxation in a fixed cell for the elastic constants, 9 runs (76 atoms, 24 k-points): from 31 s (3 steps) to 2.5 min (7 steps) on 16 vCPUs (Intel Xeon), summing to 15 min."]}}